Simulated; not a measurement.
{"formula": "Ca6Te5", "space_group": "C2/m", "property": "large polarons", "method": {"name": "r²SCAN+rVV10, by Fröhlich's model and Feynman's solution of it, from the band masses, the Born charges and the vibrations at Γ, with the response to a field in r²SCAN", "program": "dft", "known_error": "In our tests on six simple semiconductors and halides, the electrons' coupling lay within 20% of the value that follows from measurements in five (listed by Devreese, arXiv:cond-mat/0004497) and was half of it in CuCl (whose measured phonon we took from memory), and holes, edges of d or f bands and compounds of Pb, Bi or Po weren't tested."}, "notes": ["Spin–orbit coupling is left out. Where an edge is made of the levels of Te, other than s levels, it can change that carrier's mass severalfold, and the other values change with the mass.", "Masses are in electron masses, at the polar phonons' energy from each band edge, and α is the Fröhlich coupling. The model leaves out short-range forces, which can trap a carrier whatever its α.", "Here k is in the reciprocal vectors of the cell that is given."], "caution": "Some of these results are doubtful; see the notes after them.", "values": {"electron_frohlich_coupling": null, "electron_polaron_binding_meV": null, "electron_polaron_mass_m_e": null, "hole_frohlich_coupling": 2.01, "hole_polaron_binding_meV": 47, "hole_polaron_mass_m_e": 2.9, "mean_longitudinal_polar_phonon_meV": 23}, "structure": {"cell": {"a": 7.691, "b": 13.314, "c": 7.692, "beta": 109.52}, "sites": [["Ca", "4i", 0.2582, 0, 0.7465], ["Ca", "8j", 0.2432, 0.3382, 0.7445], ["Te", "2a", 0, 0, 0], ["Te", "4g", 0, 0.331, 0], ["Te", "4h", 0, 0.1664, 0.5]], "relaxed_in": "r²SCAN+rVV10", "starting_structure": "a calculated one from the Alexandria database"}, "ground_state": {"method": "r²SCAN+rVV10", "program": "dft", "energy_above_hull_meV_per_atom": 68, "magnetic_order": "none"}, "notes_on_the_results": {"notes": ["ε∞ is 8.30 and ε₀ is 14.1, and 1/ε∞ − 1/ε₀, as a mean over directions, is 0.0496. The longitudinal polar modes that screen most lie between 17 and 26 meV.", "Electrons, at the zone-boundary point k = (0, 1, 0): the conductivity mass is 0.52, and α uses ⟨√m⟩² = 0.56. Summed over the polar modes, α is 0.92, and with a mean phonon of 23 meV the length √(ħ/2mω) is 17.3 Å. The polaron is bound by 21.2 meV, and its mass is 0.62. With the band's anisotropy, the coupling adds to the polaron's mass, to first order, as α = 1.01 would in a round band. By direction and band, the masses run from about 0.34 to 1.4 or more, so one mass stands for them only roughly. None of these numbers for the electrons counts as a value, since in r²SCAN+rVV10 another valley at the zone-boundary point k = (0.5, 0.5, −0.5), or a flat stretch of the band, lies within 0.05 eV of their edge, and the model leaves that out.", "Holes, at a point near k = (0.36, 0.38, 0.17): the conductivity mass is 1.6, and α uses ⟨√m⟩² = 2.7. Summed over the polar modes, α is 2.01, and with a mean phonon of 23 meV the length √(ħ/2mω) is 7.9 Å. The polaron is bound by 47.1 meV, and its mass is 2.9. With the band's anisotropy, the coupling adds to the polaron's mass, to first order, as α = 2.94 would in a round band. By direction and band, the masses run from about 0.71 to 14 or more, so one mass stands for them only roughly.", "Each band within 0.12 eV of an edge is calculated out to 0.4 Å⁻¹ from it, and interpolated smoothly between the calculated directions. The conductivity mass is from the carriers' mean squared speed in those bands, by Boltzmann's weights. Their kT is set to two fifths of the phonons' energy, so that a parabolic band's current would be carried at that energy.", "For the coupling and the range of masses, a band is taken as a parabola in each direction, which understates α and the polaron's mass where it flattens further out. Where it doesn't reach the phonons' energy, the parabola is fitted where it comes nearest to that, and is rough. In the coupling, a split-off band counts by its Boltzmann factor at 300 K, or is left out if it's over 0.04 eV away and flat in some direction. A polaron's mass is the conductivity mass times the factor that Feynman's whole solution gives for the ellipsoid that best fits its band.", "With so narrow a calculated gap, ε∞ and a light band's mass can be far off, and the polarons' values with them.", "The remaining notes are on the crystal's structure and ground state.", "In r²SCAN+rVV10, a gap as narrow as this crystal's is often half the real one, or less."]}, "run_times": {"this_property": ["r²SCAN+rVV10 finite-difference Γ-point phonons with their ground state (11 atoms, 96 k-points): 3.6 min on 16 vCPUs (Intel Xeon).", "r²SCAN DFPT permittivity and Born charges with their ground state (11 atoms, 96 k-points, further k-points of its own for the field's response): 1.9 min on 16 vCPUs (Intel Xeon).", "r²SCAN+rVV10 single point with band energies, 2 runs (11 atoms, 4×4×4 k-mesh): 13 s (bands at 105 k-points) and 37 s (bands at 392 k-points) on 16 vCPUs.", "r²SCAN+rVV10 single point with band energies, 3 runs (11 atoms, 4×4×4 k-mesh): from 21 s (bands at 1 k-point) to 24 s (bands at 7 k-points) on 4 vCPUs (Intel Xeon), summing to 68 s.", "r²SCAN+rVV10 single point with band energies (11 atoms, 4×4×4 k-mesh, bands at 393 k-points): 22 s on 16 vCPUs (Intel Xeon).", "Together these used 1.9 vCPU-hours."]}}